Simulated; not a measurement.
{"formula": "Cu3NiCr8S16", "space_group": "R3m", "property": "plasma frequency and Fermi velocity", "method": {"name": "r²SCAN", "program": "The DFT code and BoltzTraP2 26.3.1", "known_error": "In our tests on 28 metals, its plasma frequencies missed the measured ones by 13% in the median and were mostly too high, most of all in the magnets Fe and FeSn, at 1.7 and 2.6 times the measured."}, "notes": ["BoltzTraP2 interpolated the bands from 396 irreducible k-points. The sums over the Fermi surface are at 300 K, without spin–orbit coupling. The plasma frequency is Drude's, unscreened. All electrons are taken to have one mean free path λ, which isn't calculated. Correlations that make electrons heavier are left out.", "These are the figures of the magnetic order that is given, and can change much with that order.", "The remaining notes are on the crystal's structure and ground state.", "Without a U, r²SCAN can turn an insulating sulfide or selenide with moments into a metal, as r²SCAN did GaV₄S₈ in our tests, though most such metals had no gap in HSE06 either.", "r²SCAN can give a metal moments that are too large, or that the real one lacks, and can choose the wrong order."], "structure": {"cell": {"a": 6.949, "c": 34.074}, "sites": [["Cu", "3a", 0, 0, 0], ["Cu", "3a", 0, 0, 0.125], ["Cu", "3a", 0, 0, 0.4999], ["Ni", "3a", 0, 0, 0.625], ["Cr", "3a", 0, 0, 0.313], ["Cr", "3a", 0, 0, 0.8125], ["Cr", "9b", 0.1661, 0.8339, 0.3957], ["Cr", "9b", 0.1658, 0.8342, 0.8957], ["S", "3a", 0, 0, 0.1913], ["S", "3a", 0, 0, 0.4337], ["S", "3a", 0, 0, 0.6902], ["S", "3a", 0, 0, 0.9338], ["S", "9b", 0.1568, 0.8432, 0.7694], ["S", "9b", 0.1587, 0.8413, 0.2699], ["S", "9b", 0.1765, 0.8235, 0.5221], ["S", "9b", 0.1766, 0.8234, 0.0219]], "relaxed_in": "r²SCAN", "starting_structure": "a calculated one from the Materials Project"}, "values": {"plasma_frequency_eV": 1.32, "rms_fermi_velocity_1e5_m_per_s": 1.77, "resistivity_times_mean_free_path_1e-16_ohm_m2": 58.4, "lowest_plasma_frequency_eV": 1.3, "highest_plasma_frequency_eV": 1.36, "resistivity_times_mean_free_path_along_best_axis_1e-16_ohm_m2": 55.0, "resistivity_times_mean_free_path_along_worst_axis_1e-16_ohm_m2": 60.2, "spin_polarisation_of_current_percent": 2}, "ground_state": {"method": "r²SCAN", "program": "dft", "energy_above_hull_meV_per_atom": 2, "magnetic_order": "ferrimagnetic"}, "notes_on_the_results": {"notes": ["The plasma frequency is 1.30 eV in the ab plane and 1.36 along c, with a root mean square of 1.32.", "The resistivity times λ is 60.2 × 10⁻¹⁶ Ω m² in the ab plane and 55.0 along c, with a harmonic mean of 58.4.", "The mean plasma frequency is 0.94 eV for the majority spin and 0.93 eV for the minority spin, which add in squares. In these sums the two spins have 0.30 and 0.06 states per eV and atom, with root-mean-square velocities of 1.37 and 3.17 × 10⁵ m/s. With one relaxation time, the current's spin polarisation is 2%, in favour of the majority spin."]}, "run_times": {"this_property": ["r²SCAN single point with band energies, 11 runs (28 atoms, 196 k-points, spin-polarised): from 85 s (bands at 28 k-points) to 4.0 min (bands at 198 k-points) on 16 vCPUs (AMD EPYC), summing to 34 min.", "BoltzTraP2, band interpolation and Boltzmann transport, 4 runs (28 atoms): from 3 s (17 bands, 58 irreducible k-points) to 5 s (18 bands, 396 irreducible k-points) on 4 vCPUs (AMD EPYC), summing to 16 s.", "Together these used 9.2 vCPU-hours."]}}